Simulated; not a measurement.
{"formula": "CsBaScBr6", "space_group": "P-31c", "property": "relaxed structure and formation energy", "method": {"name": "r²SCAN+rVV10", "program": "dft"}, "notes": ["A learned potential took the relaxation's first steps, and DFT finished it. No distortion of lower symmetry was looked for, except any that an order of spins or orbitals brings, so the crystal may be unstable against one.", "The hull is built from a list of measured and predicted phases of these elements, in the same method. Most of those were relaxed by a learned potential and then loosely by DFT, which in a few left the potential's cell as it was.", "In our tests the cohesive energies of 22 transition metals missed by 0.4 eV per atom on average, and a compound carries its elements' errors in proportion.", "The formation energy is relative to bcc Cs, bcc Ba, hcp Sc (ferromagnetic in r²SCAN+rVV10, unlike the real metal; the moments lower that metal by about 40 meV per Sc atom) and solid Br₂.", "Our list of phases has no other structure of this formula, so none was compared.", "The gap of a halide in r²SCAN+rVV10 is typically 25 to 35% too narrow, by our tests."], "values": {"formation_energy_eV_per_atom": -2.12, "energy_above_hull_meV_per_atom": 100, "cohesive_energy_eV_per_atom": 3.91, "band_gap_eV": 3.9, "gap_is_direct": true, "least_direct_gap_eV": 3.9, "density_g_per_cm3": 3.58, "volume_Å3_per_atom": 40.97, "magnetic_order": "none", "dimensions_of_bonding": 3, "is_polar": false, "nearest_neighbours_Å": {"Sc–Br": 2.66, "Ba–Br": 3.21, "Cs–Br": 3.53}, "neighbours": {"Cs": "6 Br at 3.53 Å [CsBr₆ octahedron, angles 85 to 95°]", "Ba": "6 Br at 3.21 Å", "Sc": "6 Br at 2.66 Å [ScBr₆ octahedron, angles 87 to 95°]", "Br": "1 Sc at 2.66 Å, 1 Ba at 3.21 Å and 1 Cs at 3.53 Å"}, "lowest_mixture_of_other_formulas": [{"formula": "Cs3Sc2Br9", "space_group": "P6_3/mmc", "share_of_atoms": 0.518, "formation_energy_eV_per_atom": -2.08, "structure_is_from": "the Materials Project"}, {"formula": "BaBr2", "space_group": "Pnma", "share_of_atoms": 0.333, "formation_energy_eV_per_atom": -2.556, "structure_is_from": "the Materials Project"}, {"formula": "ScBr3", "space_group": "R-3", "share_of_atoms": 0.148, "formation_energy_eV_per_atom": -1.954, "structure_is_by_analogy": true}], "energy_above_that_mixture_meV_per_atom": 100}, "structure": {"cell": {"a": 7.881, "c": 13.711}, "sites": [["Cs", "2b", 0, 0, 0], ["Ba", "2c", "1/3", "2/3", 0.25], ["Sc", "2d", "2/3", "1/3", 0.25], ["Br", "12i", 0.0517, 0.4042, 0.6355]], "relaxed_in": "r²SCAN+rVV10", "before_relaxation": {"source": "a calculated one from the Alexandria database", "space_group": "P-31c", "cell": {"a": 7.902, "c": 15.069}, "sites": [["Cs", "2b", 0, 0, 0], ["Ba", "2c", "1/3", "2/3", 0.25], ["Sc", "2d", "2/3", "1/3", 0.25], ["Br", "12i", 0.0528, 0.3982, 0.6453]]}}, "notes_on_the_results": {"notes": ["Through its 6 Br, Ba shares edges with 3 Sc. Through its 6 Br, Sc shares edges with 3 Ba. That count leaves out Cs.", "No moments survive from a start with parallel spins.", "The band gap is direct, at Γ."], "on_the_method": {"known_error": "On compounds with a large volume per atom in our tests, it missed measured formation enthalpies by 0.06 eV per atom and volumes by 1.7% on average. Its competing phases and elements may have used any of our builds. Put on one zero, their energies agreed within 0.13 meV per atom in nine of ten, but about one magnetic run in fifty ended in another state."}}, "run_times": {"relaxation_and_ground_state": ["The learned potential PET-MAD, first guess at the structure, which DFT may not use (18 atoms): 13 s on 4 vCPUs (Intel Xeon).", "r²SCAN+rVV10 single point (18 atoms, 18 k-points, spin-polarised): 30 s on 4 vCPUs (Intel Xeon).", "r²SCAN+rVV10 relaxation, 3 runs (18 atoms): from 7 s (18 k-points, 2 steps) to 14 s (18 k-points, 7 steps) on 16 vCPUs (Intel Xeon), summing to 30 s.", "r²SCAN+rVV10 single point with band energies, 3 runs (18 atoms, 18 k-points): from 9 s (bands at 38 k-points) to 15 s (bands at 30 k-points) on 16 vCPUs, summing to 37 s.", "Together these used 21 vCPU-minutes."]}}